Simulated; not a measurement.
{"material": "amorphous Nb₆₂La₃₈ oxide", "nominal_atomic_percent": {"La": 12.18, "Nb": 19.87, "O": 67.95}, "how_its_cells_were_made": "The learned potential PET-MAD-S 1.6 cooled 6 melts of about 100 atoms (starting temperature 3700 to 4200 K) at 81 to 93 K/ps, with its pressure corrected to DFT's, to 45% of their starting temperature, and then to 300 K in a few ps. VASP, in r²SCAN+rVV10 without spin, then relaxed each glass's atoms and volume at 0 K. Springs kept the hot anions from pairing. So fast a quench leaves more disorder than a real glass has, and the composition may really crystallise or unmix.", "cell": "Number 2 of 6. One cell's values scatter about the glass's.", "atoms_in_the_cell": {"La": 12, "Nb": 20, "O": 68}, "structure": {"method": "A learned potential's quench, last relaxed in r²SCAN+rVV10 by our DFT code.", "cubic_cell_side_angstrom": 11.139, "positions_angstrom": {"La": [[5.57, 3.91, 7.13], [9.99, 2.96, 4.56], [6.57, 6.03, 10.6], [0.09, 7.85, 8.76], [2.65, 10.71, 10.07], [10.68, 8.36, 1.41], [7.6, 6.43, 3.01], [6.23, 9.62, 1.13], [4.38, 0.91, 4.22], [10.57, 0.24, 7.16], [2.95, 5.65, 5.3], [8.63, 10.64, 3.79]], "Nb": [[8.11, 2.62, 9.47], [5.07, 4.24, 2.79], [5.4, 8.8, 4.72], [10.35, 6.69, 4.79], [6.99, 0.74, 6.55], [2.41, 2.43, 7.36], [8.6, 6.22, 7.31], [0.42, 2.24, 10.77], [4.58, 2.86, 10.57], [10.22, 5.07, 11.06], [7.41, 2.16, 1.87], [2.28, 5.74, 10.9], [6.99, 9.21, 8.08], [0.92, 10.49, 3.9], [2.54, 9.58, 6.82], [8.97, 10.72, 10.61], [2.99, 8.74, 1.71], [11.06, 4.16, 8.0], [2.07, 3.57, 2.3], [3.99, 7.26, 8.51]], "O": [[8.42, 7.82, 8.36], [9.78, 4.57, 6.63], [7.53, 2.49, 7.7], [5.99, 8.54, 6.56], [1.64, 2.08, 1.03], [8.84, 0.75, 9.02], [2.24, 0.49, 3.46], [0.94, 9.66, 5.72], [0.86, 4.34, 10.0], [8.32, 10.09, 6.98], [10.69, 0.64, 10.93], [3.24, 5.0, 2.99], [4.41, 9.51, 2.87], [8.1, 6.56, 5.59], [8.98, 1.7, 2.78], [1.51, 1.75, 9.27], [1.1, 9.96, 8.27], [10.1, 2.88, 9.16], [0.95, 6.4, 4.43], [10.07, 9.25, 10.32], [6.91, 8.72, 3.55], [1.03, 3.31, 3.75], [4.18, 5.87, 9.96], [9.69, 8.04, 3.66], [3.68, 9.32, 8.41], [3.25, 3.19, 5.92], [10.05, 5.66, 8.94], [5.75, 3.14, 1.0], [0.39, 2.46, 6.9], [6.17, 3.33, 9.62], [5.36, 4.53, 4.58], [5.64, 5.69, 1.79], [7.18, 3.7, 2.95], [1.65, 8.77, 3.12], [3.85, 2.64, 2.69], [3.26, 4.03, 0.24], [8.6, 1.27, 5.68], [8.54, 10.35, 1.26], [10.31, 3.35, 0.69], [10.74, 10.37, 2.62], [1.16, 4.93, 1.3], [7.2, 5.35, 8.09], [10.45, 7.15, 6.66], [2.25, 7.13, 9.44], [7.2, 7.62, 0.94], [6.4, 0.78, 2.54], [4.1, 9.33, 0.24], [4.66, 7.2, 4.47], [1.61, 4.63, 7.48], [7.83, 1.6, 11.14], [0.35, 6.7, 10.91], [1.6, 9.49, 0.64], [2.64, 0.63, 6.96], [9.39, 6.1, 1.18], [3.82, 9.9, 5.43], [5.75, 7.81, 9.11], [4.42, 5.99, 7.23], [4.34, 1.11, 10.78], [2.54, 7.7, 6.89], [3.79, 2.95, 8.62], [7.36, 9.84, 9.99], [2.88, 6.94, 1.12], [8.39, 4.36, 10.43], [5.63, 1.89, 5.97], [6.41, 10.79, 5.06], [9.61, 5.21, 3.91], [6.12, 10.95, 7.98], [10.8, 0.52, 4.84]]}}, "density": {"method": "The volume that VASP's r²SCAN+rVV10 gave after the learned potential's quench.", "known_error": "It was 4% from the measured density (root mean square) in 45 oxide glasses and dense films.", "g_per_cm3": 5.54}, "thermal_conductivity": {"method": "Calculated by the harmonic theory of Allen and Feldman, in r²SCAN+rVV10 without spin, by our plane-wave PAW DFT code. That relaxed the cell's atoms again at its volume, to 0.003 eV/Å, and found its force constants by perturbation theory, at 500 eV and Γ. They were interpolated to 4×4×4 wavevectors, with the long-ranged forces of the Born charges. A mode's diffusivity sums its couplings to the others by the heat flux, and we gave that sum's delta function a Gaussian's standard deviation of 1 meV, which is four spacings of the lower half of the modes. The modes have Bose–Einstein statistics, and the structure is frozen at every temperature. Anharmonicity, the long free paths of sound waves, any electrons' heat and a film's interfaces are left out.", "known_error": "It usually reads low, and it failed its check on films. For about 55 bulk oxide glasses at room temperature, it gave a median 0.8 of the measured value, and 0.65 to 1.1 for eight in ten. About a quarter of those were measured as diffusivities, which we multiplied by our own heat capacities. For 19 oxide and nitride films the median was 0.8 too, but that range was 0.5 to 1.6, and it predicted the changes between one laboratory's films no better than assuming none. In–Zn and In–Ga–Zn oxides read 0.45 to 0.75, and no oxide of Hf or Zr could be checked. Other temperatures are nearly unchecked, and the cold values can be much lower still, as Si₃N₄'s was at 100 K.", "at_300_k_w_per_m_k": 0.766, "along_x_y_and_z_at_300_k_w_per_m_k": [0.802, 0.759, 0.738], "by_temperature_w_per_m_k": {"100 K": 0.406, "150 K": 0.546, "200 K": 0.645, "250 K": 0.716, "300 K": 0.766, "400 K": 0.83, "500 K": 0.866, "600 K": 0.887}}, "dielectric_response": {"method": "Perturbation theory in r²SCAN+rVV10 by our DFT code, on a shifted 2×2×2 mesh, with the ions' part from the harmonic modes at Γ. One soft mode can dominate that part in a cell.", "known_error": "These weren't themselves checked against measurements. In 356 oxide cells both constants were a median 2% above those of a method in VASP, whose static constant erred by about 25% against measured oxides. That one was 1.6 to 1.8 times too high for five of nine films with much La or Zr, and only 0.4 to 0.6 of the four highest measured constants, those of Nb₂O₅, SrTa₂O₆, LaLuO₃ and a bismuth borate.", "electronic_dielectric_constant": 4.68, "static_dielectric_constant": 28.1, "mean_born_charges_e": {"La": 4.57, "Nb": 5.81, "O": -2.51}}, "run_times": ["r²SCAN+rVV10 relaxation, perturbation theory with a field and Allen–Feldman sums in our DFT code (100 atoms): 487 s on 16 vCPUs (AMD EPYC)."]}